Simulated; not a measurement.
{"step": "Si2Cl6* → SiCl2SiCl3* + Cl*", "covered_by": "CO*, 4 in the cell, or 3.0 a nm²", "face": "Mo₃Si(110)", "about": "Part of a network of reactions for the thermal atomic layer deposition of Mo3Si on itself. The slab was cut from the crystal at rev-vdW-DF2's lattice (a = 4.891 Å), and is 6.7 Å thick, with its lowest 44% of atoms held and Si outermost. In rev-vdW-DF2 it had the lowest surface energy of 15 endings of 5 low-index faces that aren't polar, each in its smallest cell, at chemical potentials midway between those of the film's equilibria with its two neighbouring solids. In rev-vdW-DF2's tests of this slab with Cl, CO and an adatom, a finer k-mesh than the energies' moved an energy of adsorption by up to 0.008 eV (0.5%), a wider cell (where the site was the same) by 0.005 eV (0.3%), and more held layers by 0.05 eV (3.1%), where the percentages are of those energies' mean size.", "method": "Plane-wave PAW DFT in our DFT code. rev-vdW-DF2 made the structures and vibrations, from starts that learned potentials proposed, and r²SCAN+rVV10, optB88-vdW and RPBE are single points on those structures. optB88-vdW is close kin to rev-vdW-DF2, so their agreement shows little. RPBE has no dispersion, so it binds large fragments too weakly, to the slab and to each other. A star marks what is adsorbed. Energies are electronic, with no zero-point energy unless they say so. PET-MAD ran with D3 dispersion. The slab is Mo48Si24, with its lowest 32 atoms held, in a cell of 1.35 nm² by 25 Å, with a dipole correction. Its k-mesh is 2×2 shifted for structures and 3×3 shifted for energies, which are extrapolated from a Gaussian smearing of 0.2 eV. Each energy had a search for lower electronic states. rev-vdW-DF2's also tested for a magnet, and the other methods have spin only where it found one. In a bond or a structure the slab's atoms are marked (s) and the layer's (l), and z is from the slab's highest atom under the layer alone. Atoms count as bonded within 1.22 times the sum of their covalent radii plus 0.1 Å, and hollows of different stacking aren't told apart. Wavenumbers are with the slab held still, so by the reduced mass the stretch of a bond to one of its atoms is too low, by up to about half where that atom is much the lighter. The layer is held still too, so the stretch of a heavy atom's bond to one of its light atoms can be several times too low. The layer's copies are spectators, and whatever the equation names is added to them. Every structure has that same count, which stay whole on the slab but are arranged anew, and its energy is taken against the layer alone, as its own search arranged it, which needn't be the lowest way. What is added can squeeze the spectators into the rest of a small cell, which can cost more than on a wide face at this coverage. Only a metal atom that is added, bare or in a complex, may bond to spectators, and not if one of its ligands is their like. Any other bond to one counts as another species, and so as another step. Whether such a layer would form, or last at a process's temperature, isn't tested here. Each reactant and product is at its lowest found, in a cell of its own with the whole layer. But Si2Cl6* was sought by landing the free molecule, so a lower form may lie behind a barrier. A path may pass through such a form, and the values still count from the given one.", "the_layer_alone_in_rev-vdW-DF2": {"copies_by_their_bonds": {"C to 1 Mo": 4}}, "search": "The learned potential PET-MAD began 18 scans and 40 guesses with the bonds half made, tried tops in 96 further arrangements of the spectators, and refined the lowest. DFT tried 3 of its lowest paths, and a lower one may exist. Moves between sites, of the spectators too, are taken to be faster than the step.", "known_errors": ["Against 15 barriers of small molecules on Ru, Rh, Ir and NiAl, derived from measurements (three are those of functionals that match molecular beams, one of them RPBE), the mean absolute error was 0.41 eV (46% of the mean size) in rev-vdW-DF2, 0.50 (55%) in r²SCAN+rVV10, 0.35 (39%) in optB88-vdW and 0.16 (18%) in RPBE. On average rev-vdW-DF2 put the 7 from the gas 0.56 eV (77%) too low, the 5 splittings on the surface 0.29 eV (31%) too low and the 3 recombinations 0.28 eV (22%) too high. In rev-vdW-DF2, 29 differences between them of over 0.2 eV (0.87 on average) were 58% off, and 86% had the right sign. So rev-vdW-DF2 missed our pass mark (0.2 eV and 25%, with differences under 50% off and 85% right in sign). RPBE met it. Trends between faces are barely tested. No measured case had a halogen, a precursor or a large ligand, or was on Mo or a silicide.", "That check is of clean faces. Among spectators only two values were checked, water's binding among O on Ru and CO's barrier to burning among O on Rh (with 0.44 of a layer, against the measured 0.5), and the mean absolute error was 0.18 eV (20% of the mean size) in rev-vdW-DF2, 0.33 (37%) in r²SCAN+rVV10, 0.18 (21%) in optB88-vdW and 0.27 (30%) in RPBE. These are too few for a pass.", "A lower arrangement may exist. A fragment that is no step's reactant has seldom had such a start.", "Of 161 random states and tops on covered faces, a search twice as long from another seed found one lower by over 0.1 eV for 29 (18%), by 1.12 eV at most, and only a higher one for 25. It found one for 1 of the 2 that had none.", "In 14 random cases with no spin in the narrower cells, VASP's r²SCAN+rVV10 gave the saddles' heights over their two ends within 0.008 eV of this program's on average (1.0% of their mean size), and 0.04 eV at worst."], "outcome": "The top is a saddle that was converged on DFT's forces, with a negative curvature along its mode. DFT relaxations from its two sides gave the structures before and after it. Those could stop at 0.05 eV/Å, so either may be a shelf and no true minimum. It's the highest point of a path of several stages, not all of which DFT followed. The reactants are still whole on both sides of this saddle, so it only changes how they're bound. A further search went on from there towards the products, and its top lies 1.18 eV lower in rev-vdW-DF2, though that is no converged saddle.", "top_above_the_reactants_eV": {"covered": {"rev-vdW-DF2": 0.06, "r²SCAN+rVV10": 0.1, "optB88-vdW": 0.15, "RPBE": 0.76, "range": "0.70 eV, 262% of their mean size (0.09 eV without RPBE)"}, "clean": {"rev-vdW-DF2": 0.02, "r²SCAN+rVV10": 0.07, "optB88-vdW": 0.05, "RPBE": 0.13}}, "top_above_the_free_molecule_eV": {"covered": {"rev-vdW-DF2": -0.61, "r²SCAN+rVV10": -0.62, "optB88-vdW": -0.71, "RPBE": 1.2, "range": "1.91 eV, 243% of their mean size (0.10 eV without RPBE)", "signs": "differ, but only by RPBE's"}, "clean": {"rev-vdW-DF2": -0.63, "r²SCAN+rVV10": -0.64, "optB88-vdW": -0.69, "RPBE": 1.06}}, "rise_of_the_top_from_the_clean_face_eV": {"rev-vdW-DF2": 0.02, "r²SCAN+rVV10": 0.03, "optB88-vdW": -0.02, "RPBE": 0.14, "range": "0.16 eV, of values near zero (0.05 eV without RPBE)", "signs": "too near zero to tell"}, "rates": {"about": "By transition-state theory, at kT/h over the highest in free energy of the top and the two sides, with no tunnelling, diffusion or count of equivalent paths. Where two fragments meet, a constant is per site, and is to be multiplied by both coverages. The adsorbate's atoms vibrate harmonically on a rigid slab, with imaginary modes and those under 50 cm⁻¹ raised to that, which understates the entropy of what is loosely bound. They leave out the layer's own vibrations and the entropy of its arrangements. The products apart have no energy here, so no rise to them is counted.", "°C": [200, 300, 400], "forward": {"rev-vdW-DF2_zero_point_change_to_the_top_eV": -0.02, "rev-vdW-DF2_prefactor_over_the_top_at_300_°C_per_s": "4.0e+11", "log10_rate_constant_per_s": {"rev-vdW-DF2": [11.1, 11.2, 11.3], "r²SCAN+rVV10": [10.7, 10.9, 11.0], "optB88-vdW": [10.2, 10.4, 10.6], "RPBE": [3.7, 5.1, 6.0], "range": [7.4, 6.1, 5.3], "range_without_RPBE": [0.9, 0.8, 0.7]}}, "from_the_gas": {"about": "Of an ideal gas that is trapped at every collision, and then either leaves or takes this step, on 15 sites a nm². It assumes a free way to where the path begins, which may be a ready hole in the layer, so the real chance may be orders of magnitude lower.", "collisions_per_site_and_s_at_10_Pa": [4900.0, 4500.0, 4100.0], "log10_chance_per_collision_if_the_way_in_is_free": {"rev-vdW-DF2": [-0.1, -0.4, -0.9], "r²SCAN+rVV10": [-0.1, -0.4, -0.9], "optB88-vdW": [0.0, -0.1, -0.4], "RPBE": [-18.6, -16.1, -14.4], "range": [18.6, 16.0, 14.0], "range_without_RPBE": [0.1, 0.3, 0.5]}}}, "in_rev-vdW-DF2": {"apart": {"Si2Cl6*": "no bond to the slab", "Cl*": "Cl to 1 Mo and 1 Si"}, "along_the_path": {"before": {"eV_against_the_top_on_the_structures_mesh": -0.03, "parting_Si2–Cl4_Å": 2.1, "bonded": "Cl to 1 Mo (×3)"}, "top": {"eV_against_the_top_on_the_structures_mesh": 0.0, "parting_Si2–Cl4_Å": 2.14, "bonded": "Cl to 1 Mo (×3)"}, "after": {"eV_against_the_top_on_the_structures_mesh": -0.06, "parting_Si2–Cl4_Å": 2.28, "bonded": "Si to 1 Si; Cl to 1 Mo (×3)"}}, "at_the_top": {"bonds_to_the_slab_Å": {"Cl3–Mo(s)": [2.73], "Cl4–Mo(s)": [2.62], "Cl6–Mo(s)": [2.87]}, "own_bonds_Å": {"Cl1–Si2": 2.08, "Si2–Cl3": 2.12, "Si2–Cl4": 2.14, "Si2–Si5": 2.34, "Si5–Cl6": 2.09, "Si5–Cl7": 2.05, "Si5–Cl8": 2.04}, "bader_charge_e": -0.26, "bader_charges_e": {"Cl1": -0.7, "Si2": 1.9, "Cl3": -0.71, "Cl4": -0.7, "Si5": 2.1, "Cl6": -0.73, "Cl7": -0.72, "Cl8": -0.7}, "work_function_eV": {"the_layer_alone": 5.27, "with_it": 4.99}, "wavenumbers_cm-1": "36i 27 44 51 53 63 85 93 97 109 124 144 167 180 185 214 226 289 392 464 478 505 545 569", "to_the_nearest_spectators_Å": ["Cl4–C(l) 3.39", "Cl6–C(l) 3.51", "Cl7–O(l) 4.02"], "structure_Å": "Cl1 0.00 0.00 4.79; Si2 0.80 -0.03 2.87; Cl3 0.24 -1.98 2.26; Cl4 -0.41 1.54 2.06; Si5 3.09 0.20 3.32; Cl6 4.12 -1.25 2.21; Cl7 3.69 2.09 2.81; Cl8 3.61 -0.18 5.26; Mo(s) 0.36 -1.85 -0.46; Mo(s) -0.51 1.22 -0.54; Mo(s) 3.53 -1.65 -0.57; C(l) -3.70 0.90 1.57; C(l) 4.32 -4.70 1.58; O(l) 7.24 3.97 2.76"}}, "notes": ["Si2Cl6* is bound differently on the clean face (Cl to 1 Mo (×3)), so the two faces' values are of unlike states.", "On the clean face, the reactants are still whole on both sides of the saddle, so it only changes how they're bound.", "In RPBE the reactant lies above the free molecule at this structure, so barriers and rates from that state mean little there."], "doubts": ["The barrier to getting through the layer from the gas has no estimate here, and may be what limits this step."], "run_times": ["a search for a fragment's layers with the learned potential PET-MAD (112 atoms): 2,717 s on 16 vCPUs (AMD EPYC).", "anneals by molecular dynamics, and relaxations with a learned potential, and not DFT (80 atoms): 145 s on one shared H100.", "relaxations with a learned potential, and not DFT (80 atoms): 2 s on one shared H100.", "rev-vdW-DF2 relaxation of a slab in our DFT code, 4 runs (80 atoms): 59 to 157 s each on 16 vCPUs (AMD EPYC).", "rev-vdW-DF2 single point on a slab in our DFT code, with a search for lower electronic states, 4 runs (80 to 88 atoms): 67 to 873 s each on 16 vCPUs (AMD EPYC, Intel Xeon).", "a search for a fragment's poses with the learned potential PET-MAD (80 atoms): 651 s on 16 vCPUs (AMD EPYC).", "a search for a step's saddles with the learned potential PET-MAD, 3 runs (80 to 88 atoms): 969 to 1,675 s each on 16 vCPUs (AMD EPYC, Intel Xeon).", "a search for a fragment's poses among spectators with the learned potential PET-MAD (88 atoms): 209 s on 16 vCPUs (AMD EPYC).", "rev-vdW-DF2 search for a saddle and its ends in our DFT code, with the learned potential PET-MAD choosing the steps, 2 runs (88 atoms): 833 to 1,126 s each on 16 vCPUs (AMD EPYC, Intel Xeon).", "r²SCAN+rVV10 single point on a slab in our DFT code, with a search for lower electronic states, 2 runs (80 to 88 atoms): 138 to 390 s each on 16 vCPUs (AMD EPYC, Intel Xeon).", "optB88-vdW single point on a slab in our DFT code, with a search for lower electronic states, 2 runs (80 to 88 atoms): 58 to 91 s each on 16 vCPUs (AMD EPYC, Intel Xeon).", "RPBE single point on a slab in our DFT code, with a search for lower electronic states, 2 runs (80 to 88 atoms): 67 to 86 s each on 16 vCPUs (Intel Xeon).", "rev-vdW-DF2 force constants of an adsorbate by finite differences in our DFT code, 2 runs (88 atoms): 293 to 303 s each on 16 vCPUs (AMD EPYC)."]}